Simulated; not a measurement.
{"formula": "CrSnSe3", "space_group": "P2_1/m", "property": "magnetic ground state among collinear orders", "method": {"name": "r²SCAN+rVV10", "program": "dft", "known_error": "On metals of V to Ni other than oxides and halides in our tests, it told rightly whether a magnet has a net moment or is an antiferromagnet in 82 of 96, made strong magnets' net moments 14% too large on average, and gave moments to 13 of 22 that have no magnetic order. Its competing phases and elements may have used one too. Put on one zero, their energies agreed within 0.13 meV per atom in nine of ten, but about one magnetic run in fifty ended in another state."}, "notes": ["The moments are spins alone, and a site's is that within a sphere whose radius is about 0.4 of its atom's shortest bond.", "A label such as Se1 counts that element's sites, in the structure's order.", "The values with spin–orbit coupling rest on a further run, with no atom moved and the spins started along c. All the others leave it out.", "Without a U, r²SCAN+rVV10 can turn an insulating sulfide or selenide with moments into a metal, as r²SCAN did GaV₄S₈ in our tests, though most such metals had no gap in HSE06 either.", "r²SCAN+rVV10 can give a metal moments that are too large, or that the real one lacks, and can choose the wrong order."], "caution": "Some of these results are doubtful; see the notes after them.", "values": {"magnetic_order": "antiferromagnetic", "kind_of_order_is_decided_in_this_method": true, "net_moment_μB_per_formula_unit": 0.0, "site_moments_μB": {"Cr": [2.98, -2.98], "Sn": [0.07, -0.07], "Se1": [0.14, -0.14], "Se2": [0.08, -0.08], "Se3": [0.04, -0.04]}, "with_spin_orbit": {"sizes_of_spin_moments_μB": {"Cr": 2.98}}, "without_it_on_the_same_k_points": {"sizes_of_spin_moments_μB": {"Cr": 2.98}}, "list_of_orders": [{"order": "the ground state's order (spins opposed in none of the Cr–Cr pairs at 3.78 Å, all at 3.85 Å, all at 6.45 Å and none at 6.69 Å)", "energy_meV_per_magnetic_atom": -21}, {"order": "spins opposed in none of the Cr–Cr pairs at 3.78 Å, all at 3.85 Å, none at 6.45 Å and none at 6.69 Å", "energy_meV_per_magnetic_atom": -21}, {"order": "spins opposed in none of the Cr–Cr pairs at 3.78 Å, none at 3.85 Å, all at 6.45 Å and none at 6.69 Å", "energy_meV_per_magnetic_atom": -1.2}, {"order": "parallel spins", "energy_meV_per_magnetic_atom": 0}, {"order": "spins opposed in all of the Cr–Cr pairs at 3.78 Å, half at 3.85 Å, half at 6.45 Å and all at 6.69 Å", "energy_meV_per_magnetic_atom": 37}]}, "structure": {"cell": {"a": 6.701, "b": 3.796, "c": 9.208, "beta": 89.25}, "sites": [["Cr", "2e", 0.0767, 0.25, 0.3313], ["Sn", "2e", 0.4257, 0.25, 0.7038], ["Se", "2e", 0.0627, 0.25, 0.8197], ["Se", "2e", 0.3756, 0.25, 0.1579], ["Se", "2e", 0.7732, 0.25, 0.5095]], "relaxed_in": "r²SCAN+rVV10", "starting_structure": "a calculated one from the Alexandria database"}, "ground_state": {"method": "r²SCAN+rVV10", "program": "dft", "energy_above_hull_meV_per_atom": 39}, "notes_on_the_results": {"notes": ["By their coarse meshes of k-points, the list's energies can be several meV off.", "Spins are opposed in all of the Cr–Cr pairs at 3.77 Å and in none at 3.80 Å. The spins form alternating (001) layers, 3.1 to 6.1 Å apart.", "This is the lowest state found from 11 collinear starts. The list's distances and energies, per Cr, are from rougher runs with fewer k-points, on the structure relaxed from parallel spins. With the two compared states relaxed and with the full k-points, this state lies 30 meV per Cr below parallel spins. The list leaves out further states, from +3.0 up."]}}